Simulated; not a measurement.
{"formula": "BaYFeO4", "space_group": "Pnma", "property": "magnetic ordering temperature, exchange couplings and magnons", "method": {"name": "r²SCAN linear response, with a classical Monte Carlo", "program": "The DFT code and UppASD 6.0.2"}, "notes": ["These values belong to the calculated collinear order, which may well not be the real one, and another order would have others.", "The spins are turned slightly, with all the electrons free to relax, and the energy is mapped on E = −Σ J e·e over pairs of unit vectors, so a positive J favours parallel spins.", "The response leaves out the U with which the crystal was relaxed.", "The Curie–Weiss temperature is much rougher than an ordering temperature, and can have the wrong sign where couplings compete.", "A coupling's neighbours are the number of such pairs that an atom of its first site has, on average.", "With the same couplings, quantum spins S would have mean-field and Curie–Weiss temperatures (S + 1)/S times as large as these classical ones.", "An element's sites are numbered as they come in the structure.", "The remaining notes are on the crystal's structure and ground state.", "In our tests on oxides, the gap in r²SCAN with a U missed measured ones by 0.5 eV on average, and was about as often too wide as too narrow.", "r²SCAN+U can choose the wrong magnetic order, or give one to a crystal that really has none."], "caution": "Some of these results are doubtful; see the notes after them.", "values": {"curie_temperature_K": 36, "mean_field_temperature_K": 705, "curie_weiss_temperature_K": -748, "model_keeps_the_order": true, "magnon_bandwidth_meV": 77, "mean_spins_with_what_they_induce_μB": {"Fe1": 4.78, "Fe2": 4.78}, "chief_couplings": [{"pair": "Fe1–Fe2", "distance_Å": 3.8, "neighbours": 1, "spins": "opposed", "J_meV": -88.1}, {"pair": "Fe1–Fe2", "distance_Å": 4.05, "neighbours": 2, "spins": "opposed", "J_meV": -49.2}, {"pair": "Fe1–Fe2", "distance_Å": 7.48, "neighbours": 2, "spins": "opposed", "J_meV": -0.3}, {"pair": "Fe1–Fe1", "distance_Å": 5.33, "neighbours": 2, "spins": "parallel", "J_meV": -3.6}]}, "structure": {"cell": {"a": 13.164, "b": 5.701, "c": 10.267}, "sites": [["Ba", "4c", 0.0856, 0.25, 0.1042], ["Ba", "4c", 0.2881, 0.25, 0.8264], ["Y", "4c", 0.0854, 0.25, 0.4856], ["Y", "4c", 0.3569, 0.25, 0.1903], ["Fe", "4c", 0.0309, 0.25, 0.7842], ["Fe", "4c", 0.3101, 0.25, 0.477], ["O", "4c", 0.2094, 0.25, 0.3177], ["O", "4c", 0.4126, 0.25, 0.6162], ["O", "8d", 0.0065, 0.0097, 0.6403], ["O", "8d", 0.1112, 0.0012, 0.8686], ["O", "8d", 0.2179, 0.0092, 0.5577]], "relaxed_in": "r²SCAN+U (U = 2.5 eV on Fe)", "starting_structure": "a measured one from the Crystallography Open Database"}, "ground_state": {"method": "r²SCAN+U", "program": "dft", "energy_above_hull_meV_per_atom": 0, "magnetic_order": "ferrimagnetic", "kind_of_order_is_decided_in_this_method": null}, "notes_on_the_results": {"notes": ["In this calculation it is an insulator. The moments on O1 (0.12 μB), O2 (0.10 μB), O3 (0.12 μB) and O5 (0.14 μB) count as induced, and not as spins. Induced moments are by Hirshfeld's partitioning.", "All of one atom's couplings add up to: Fe1 +178, Fe2 +186 meV. In such a sum each counts as positive where it favours this order. The model fades them out between 7 and 14 Å, and each sum is of the faded ones, though the chief couplings are given whole. In the model, parallel spins lie 188 meV per spin above this order, with the structure held.", "This order isn't quite stable in the model, but cooling it in UppASD finds nothing that is lower by a thousandth of its energy.", "In one direction its order has next to no stiffness, since its layers or chains are hardly coupled or since couplings cancel, and a lone layer or chain of such spins never quite orders. So the Monte Carlo's figure is only an estimate: the temperature at which the order spreads across the finite sample that was simulated, or across one of its layers. Whether and where the real crystal orders would depend on its anisotropy and on quantum fluctuations, which are left out.", "The magnons are from linear spin-wave theory without anisotropy, and long waves travel at 24 km/s in the fastest direction. The long waves' speed in the slowest direction couldn't be settled.", "The response is on a k-mesh of 45 points, with a smearing of 0.05 eV.", "For Cr, Mn, Fe and Ni, r²SCAN's couplings are usually too strong (judging by Alaei et al., arXiv:2504.15764). Classical spins order too low, which partly hides that in the temperature.", "The remaining notes are on the crystal's structure and ground state.", "Whether the kind of order is decided isn't given, since it didn't pass our checks."]}, "run_times": {"this_property": ["r²SCAN single point (56 atoms, 24 k-points, spin-polarised, light settings): 22 s on 16 vCPUs (AMD EPYC).", "r²SCAN single point with exchange couplings (56 atoms, 45 k-points, spin-polarised): 8.6 min on 16 vCPUs (Intel Xeon).", "UppASD, classical Heisenberg Monte Carlo temperature scan with the model's ground state and spin waves (8 spins and 464 couplings per cell, supercells of some thousands of spins): 6.4 min on 2 vCPUs (AMD EPYC).", "UppASD, classical Heisenberg Monte Carlo temperature scan with the model's ground state and spin waves, repeated with runs 16 times as long (8 spins and 464 couplings per cell, supercells of some thousands of spins): 29 min on 4 vCPUs (AMD EPYC).", "Together these used 4.5 vCPU-hours."]}}